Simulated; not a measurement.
{"material": "amorphous In₈₁Ga₁₉ oxide", "nominal_atomic_percent": {"Ga": 7.6, "In": 32.4, "O": 60.0}, "how_its_cells_were_made": "The learned potential PET-MAD-S 1.6 cooled 6 melts of about 100 atoms (starting temperature 3300 to 4000 K) at 73 to 220 K/ps, with its pressure corrected to DFT's, to 45% of their starting temperature, and then to 300 K in a few ps. VASP, in r²SCAN+rVV10 without spin, then relaxed each glass's atoms and volume at 0 K. Springs kept the hot anions from pairing. So fast a quench leaves more disorder than a real glass has, and the composition may really crystallise or unmix.", "cell": "Number 6 of 6. One cell's values scatter about the glass's.", "atoms_in_the_cell": {"Ga": 8, "In": 32, "O": 60}, "structure": {"method": "A learned potential's quench, last relaxed in r²SCAN+rVV10 by our DFT code.", "cubic_cell_side_angstrom": 10.87, "positions_angstrom": {"Ga": [[6.79, 6.24, 5.21], [5.31, 1.29, 3.9], [4.38, 4.59, 3.79], [1.31, 6.44, 8.8], [1.45, 7.79, 3.99], [4.58, 7.26, 2.28], [5.24, 5.81, 10.68], [7.25, 6.27, 8.69]], "In": [[9.46, 3.55, 8.3], [1.12, 1.23, 7.99], [9.33, 3.16, 5.06], [6.11, 3.49, 6.22], [2.39, 0.29, 2.55], [10.77, 0.25, 4.91], [10.48, 9.1, 1.88], [7.09, 4.27, 2.33], [4.05, 2.81, 0.8], [6.97, 9.64, 9.3], [1.98, 6.23, 1.26], [9.71, 0.64, 10.25], [4.64, 7.93, 8.4], [4.42, 9.22, 5.17], [3.67, 4.22, 8.2], [7.72, 9.23, 4.65], [8.42, 0.69, 7.17], [7.51, 8.09, 1.29], [6.89, 2.85, 10.21], [2.86, 1.76, 5.5], [5.19, 10.48, 0.92], [10.23, 8.57, 9.29], [1.49, 3.41, 2.85], [1.31, 4.8, 5.87], [8.25, 0.67, 2.31], [9.55, 6.62, 6.65], [9.76, 5.96, 3.49], [2.65, 9.87, 10.02], [9.67, 5.89, 10.76], [1.16, 3.44, 10.58], [1.95, 8.97, 7.05], [4.82, 0.94, 8.25]], "O": [[3.01, 9.83, 1.14], [7.48, 5.62, 6.89], [0.38, 6.62, 5.07], [8.04, 4.67, 4.2], [10.13, 0.22, 1.3], [10.3, 1.68, 6.72], [6.73, 6.92, 10.59], [0.65, 10.25, 9.41], [5.09, 5.83, 8.81], [0.02, 4.18, 4.06], [7.93, 2.68, 6.53], [2.82, 3.89, 4.67], [1.54, 0.01, 6.3], [8.05, 4.6, 9.57], [9.41, 8.16, 0.31], [0.33, 7.22, 2.49], [5.63, 5.88, 2.96], [1.97, 2.07, 1.2], [3.3, 4.37, 2.17], [9.07, 6.87, 8.76], [8.58, 9.23, 2.77], [2.62, 8.04, 8.87], [8.52, 5.9, 1.71], [2.9, 7.09, 2.98], [6.06, 8.04, 5.03], [2.92, 0.82, 8.97], [0.12, 4.88, 9.3], [3.77, 0.05, 4.25], [4.86, 9.58, 9.85], [3.92, 6.79, 0.57], [6.54, 0.03, 7.67], [2.66, 8.14, 5.34], [3.08, 4.06, 10.18], [2.18, 2.92, 7.13], [0.02, 2.19, 9.48], [9.41, 1.45, 3.89], [8.95, 10.14, 8.83], [10.18, 4.57, 6.63], [8.51, 7.18, 4.88], [5.28, 1.47, 10.42], [5.2, 5.2, 5.47], [0.34, 7.69, 7.62], [1.44, 1.56, 3.95], [5.64, 8.71, 2.13], [0.82, 7.06, 10.5], [0.51, 4.68, 1.27], [4.49, 1.21, 2.15], [9.17, 10.05, 5.86], [8.36, 1.85, 9.13], [0.89, 9.66, 3.52], [7.28, 10.24, 0.47], [5.73, 4.2, 0.56], [5.39, 3.06, 8.19], [5.67, 3.15, 3.65], [4.06, 9.61, 7.17], [6.67, 7.99, 8.07], [6.75, 0.17, 3.79], [4.92, 1.75, 5.82], [2.36, 5.68, 7.5], [7.8, 2.49, 1.32]]}}, "density": {"method": "The volume that VASP's r²SCAN+rVV10 gave after the learned potential's quench.", "known_error": "It was 4% from the measured density (root mean square) in 45 oxide glasses and dense films.", "g_per_cm3": 6.71}, "thermal_conductivity": {"method": "Calculated by the harmonic theory of Allen and Feldman, in r²SCAN+rVV10 without spin, by our plane-wave PAW DFT code. That relaxed the cell's atoms again at its volume, to 0.003 eV/Å, and found its force constants by perturbation theory, at 500 eV and Γ. They were interpolated to 4×4×4 wavevectors, with the long-ranged forces of the Born charges. A mode's diffusivity sums its couplings to the others by the heat flux, and we gave that sum's delta function a Gaussian's standard deviation of 1 meV, which is four spacings of the lower half of the modes. The modes have Bose–Einstein statistics, and the structure is frozen at every temperature. Anharmonicity, the long free paths of sound waves, any electrons' heat and a film's interfaces are left out.", "known_error": "It usually reads low, and it failed its check on films. For about 55 bulk oxide glasses at room temperature, it gave a median 0.8 of the measured value, and 0.65 to 1.1 for eight in ten. About a quarter of those were measured as diffusivities, which we multiplied by our own heat capacities. For 19 oxide and nitride films the median was 0.8 too, but that range was 0.5 to 1.6, and it predicted the changes between one laboratory's films no better than assuming none. In–Zn and In–Ga–Zn oxides read 0.45 to 0.75, and no oxide of Hf or Zr could be checked. Other temperatures are nearly unchecked, and the cold values can be much lower still, as Si₃N₄'s was at 100 K.", "cautions": ["Some of these results are doubtful; see the notes after them."], "at_300_k_w_per_m_k": 0.809, "along_x_y_and_z_at_300_k_w_per_m_k": [0.872, 0.754, 0.8], "by_temperature_w_per_m_k": {"100 K": 0.442, "150 K": 0.589, "200 K": 0.691, "250 K": 0.761, "300 K": 0.809, "400 K": 0.865, "500 K": 0.895, "600 K": 0.913}, "notes_on_the_results": {"cautions": ["In this cell, the Bragg reflections are near or over our limit for a glass, so there may be some crystalline order."]}}, "dielectric_response": {"method": "Perturbation theory in r²SCAN+rVV10 by our DFT code, on a shifted 2×2×2 mesh, with the ions' part from the harmonic modes at Γ. One soft mode can dominate that part in a cell.", "known_error": "These weren't themselves checked against measurements. In 356 oxide cells both constants were a median 2% above those of a method in VASP, whose static constant erred by about 25% against measured oxides. That one was 1.6 to 1.8 times too high for five of nine films with much La or Zr, and only 0.4 to 0.6 of the four highest measured constants, those of Nb₂O₅, SrTa₂O₆, LaLuO₃ and a bismuth borate.", "electronic_dielectric_constant": 4.41, "static_dielectric_constant": 18.9, "mean_born_charges_e": {"Ga": 3.05, "In": 3.25, "O": -2.14}}, "notes_on_the_results": {"remarks": ["1 of the 6 melts showed Bragg peaks at first, and ended amorphous only when cooled again, faster."]}, "run_times": ["r²SCAN+rVV10 relaxation, perturbation theory with a field and Allen–Feldman sums in our DFT code (100 atoms): 895 s on 16 vCPUs (AMD EPYC)."]}